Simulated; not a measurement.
{"material": "amorphous B₀.₆Tm₀.₄O₁.₅ on 4H-SiC", "family": "amorphous insulators on GaN and silicon carbide", "design": {"channel": "4H-SiC", "host": "B", "guest": "Tm", "share": 0.4, "nitrogen": 0}, "what": "one periodic stack of amorphous B₀.₆Tm₀.₄O₁.₅ and 4H-SiC(0001), with two interfaces", "formula": "Tm17B25C120H24O75Si120", "method": "Quenched from the melt with the learned potential PET-MAD, and partly relaxed in r²SCAN (our DFT code) with the channel's inner planes held. The barriers use this stack's line-up, HSE06 edges for the channel, and dielectric-dependent PBE0 edges for the vibrating glass. The channel is two mirrored halves, whose backs are capped with hydrogen and face each other across a gap.", "check_against_measurements": {"summary": "Barriers for holes were compared with 18 photoemission values from three groups, mostly of simple oxides on GaN. A change of insulator within one group's values was 0.63 eV off, against 1.03 eV for predicting no change, but among the metal oxides alone it was hardly better than predicting no change. Barriers for electrons failed the same check (1.6 eV off, no better than no change), and oxynitrides, the interface's own dipole and the other properties are unchecked.", "properties": {"barrier for holes": {"bar": "missed, with an error in a change of 0.63 eV, where 0.5 was allowed and predicting no change gives 1.03", "least_change_taken_as_resolved": "0.65 eV"}}, "failed": {"barrier for electrons": "an error in a change of 1.63 eV, against a bar of 0.50 and 1.60 for predicting no change"}}, "known_limit": "Against 12 measured cases on GaN and SiC, ten of this method's conduction edges were within about 0.8 eV, as often high as low. MgO's was about 3 eV too low, and that of an oxide of Al and Ti 1.5 eV too high. So a change in the barrier for electrons between insulators was no better than predicting none. Where our DFT code holds a lanthanide's 4f shell in the core, it uses pslibrary's PAW files with an added f projector. That projector was set by agreement with VASP, so a repeat in VASP isn't wholly independent.", "caveats": ["The learned potential treated Tm as Lu. DFT has Tm with its 4f shell in the core, so the edges leave out any 4f levels.", "By our own rule, a cell is partly crystallised if its cations' strongest Bragg peak is over half a perfect crystal's. Glassy ones have 0.15 to 0.4 of it, and some lie between.", "The hybrid's gaps of these glasses can miss those of real films by about 2 eV either way. Silica's is 9.9 eV against a measured 8.9 (Afanas'ev and Stesmans, 2000), and MgO's barriers on GaN are 2.3 eV for holes and 0.1 for electrons, against a measured 1.2 and 2.8 (Supardan and colleagues, 2019)."], "quench_ps": 13.8, "partly_crystallised": false, "strongest_bragg_peak_of_the_cations": 0.225, "barriers_ev": {"electrons": 1.382, "holes": 3.11}, "r2scan_gap_at_one_k_point_ev": 2.328, "largest_force_left_ev_angstrom": 0.053, "structure_from_learned_potential": {"lattice_angstrom": [[9.228, 5.328, 0.0], [-9.228, 5.328, 0.0], [0.0, 0.0, 44.833]], "sites_fractional": [["Si", 0.997, 0.4935, 0.6118], ["Si", 0.1623, 0.8316, 0.6108], ["Si", 0.0017, 0.0016, 0.609], ["Si", 0.1679, 0.3349, 0.6114], ["Si", 0.3314, 0.668, 0.6123], ["Si", 0.329, 0.1656, 0.6107], ["Si", 0.4965, 0.5011, 0.6115], ["Si", 0.6655, 0.8389, 0.6105], ["Si", 0.4922, 0.0017, 0.6132], ["Si", 0.6659, 0.3388, 0.6119], ["Si", 0.832, 0.6736, 0.6105], ["Si", 0.8297, 0.1621, 0.6094], ["C", 0.1627, 0.6636, 0.598], ["C", 0.3297, 0.9991, 0.5972], ["C", 0.1664, 0.169, 0.5964], ["C", 0.3321, 0.502, 0.5971], ["C", 0.4976, 0.8378, 0.5981], ["C", 0.4984, 0.3345, 0.5974], ["C", 0.6627, 0.6696, 0.5977], ["C", 0.8329, 0.9994, 0.5959], ["C", 0.663, 0.1676, 0.5988], ["C", 0.8335, 0.503, 0.5978], ["C", 0.9993, 0.8347, 0.596], ["C", 0.9973, 0.3294, 0.5972], ["Si", 0.1657, 0.6658, 0.5555], ["Si", 0.333, 0.9996, 0.5552], ["Si", 0.167, 0.1674, 0.5548], ["Si", 0.3332, 0.5004, 0.5553], ["Si", 0.4992, 0.8343, 0.5556], ["Si", 0.4998, 0.3337, 0.5553], ["Si", 0.6655, 0.667, 0.5552], ["Si", 0.8333, 0.9998, 0.5543], ["Si", 0.6654, 0.1667, 0.5556], ["Si", 0.8336, 0.5005, 0.5554], ["Si", 0.0001, 0.8334, 0.5545], ["Si", 0.9997, 0.3328, 0.555], ["C", 0.1667, 0.5, 0.5412], ["C", 0.3333, 0.8333, 0.5412], ["C", 0.1667, 1.0, 0.5412], ["C", 0.3333, 0.3333, 0.5412], ["C", 0.5, 0.6667, 0.5412], ["C", 0.5, 0.1667, 0.5412], ["C", 0.6667, 0.5, 0.5412], ["C", 0.8333, 0.8333, 0.5412], ["C", 0.6667, 1.0, 0.5412], ["C", 0.8333, 0.3333, 0.5412], ["C", 0.0, 0.6667, 0.5412], ["C", 0.0, 0.1667, 0.5412], ["Si", 0.1667, 0.5, 0.4989], ["Si", 0.3333, 0.8333, 0.4989], ["Si", 0.1667, 1.0, 0.4989], ["Si", 0.3333, 0.3333, 0.4989], ["Si", 0.5, 0.6667, 0.4989], ["Si", 0.5, 0.1667, 0.4989], ["Si", 0.6667, 0.5, 0.4989], ["Si", 0.8333, 0.8333, 0.4989], ["Si", 0.6667, 1.0, 0.4989], ["Si", 0.8333, 0.3333, 0.4989], ["Si", 0.0, 0.6667, 0.4989], ["Si", 0.0, 0.1667, 0.4989], ["C", 0.1667, 0.6667, 0.4849], ["C", 0.3333, 0.0, 0.4849], ["C", 0.1667, 0.1667, 0.4849], ["C", 0.3333, 0.5, 0.4849], ["C", 0.5, 0.8333, 0.4849], ["C", 0.5, 0.3333, 0.4849], ["C", 0.6667, 0.6667, 0.4849], ["C", 0.8333, 0.0, 0.4849], ["C", 0.6667, 0.1667, 0.4849], ["C", 0.8333, 0.5, 0.4849], ["C", 0.0, 0.8333, 0.4849], ["C", 0.0, 0.3333, 0.4849], ["Si", 0.1667, 0.6667, 0.4428], ["Si", 0.3333, 0.0, 0.4428], ["Si", 0.1667, 0.1667, 0.4428], ["Si", 0.3333, 0.5, 0.4428], ["Si", 0.5, 0.8333, 0.4428], ["Si", 0.5, 0.3333, 0.4428], ["Si", 0.6667, 0.6667, 0.4428], ["Si", 0.8333, 0.0, 0.4428], ["Si", 0.6667, 0.1667, 0.4428], ["Si", 0.8333, 0.5, 0.4428], ["Si", 0.0, 0.8333, 0.4428], ["Si", 0.0, 0.3333, 0.4428], ["C", 1.0, 0.5, 0.4288], ["C", 0.1667, 0.8333, 0.4288], ["C", 0.0, 0.0, 0.4288], ["C", 0.1667, 0.3333, 0.4288], ["C", 0.3333, 0.6667, 0.4288], ["C", 0.3333, 0.1667, 0.4288], ["C", 0.5, 0.5, 0.4288], ["C", 0.6667, 0.8333, 0.4288], ["C", 0.5, 1.0, 0.4288], ["C", 0.6667, 0.3333, 0.4288], ["C", 0.8333, 0.6667, 0.4288], ["C", 0.8333, 0.1667, 0.4288], ["Si", 1.0, 0.5, 0.3866], ["Si", 0.1667, 0.8333, 0.3866], ["Si", 0.0, 0.0, 0.3866], ["Si", 0.1667, 0.3333, 0.3866], ["Si", 0.3333, 0.6667, 0.3866], ["Si", 0.3333, 0.1667, 0.3866], ["Si", 0.5, 0.5, 0.3866], ["Si", 0.6667, 0.8333, 0.3866], ["Si", 0.5, 1.0, 0.3866], ["Si", 0.6667, 0.3333, 0.3866], ["Si", 0.8333, 0.6667, 0.3866], ["Si", 0.8333, 0.1667, 0.3866], ["C", 0.1667, 0.6667, 0.3725], ["C", 0.3333, 0.0, 0.3725], ["C", 0.1667, 0.1667, 0.3725], ["C", 0.3333, 0.5, 0.3725], ["C", 0.5, 0.8333, 0.3725], ["C", 0.5, 0.3333, 0.3725], ["C", 0.6667, 0.6667, 0.3725], ["C", 0.8333, 0.0, 0.3725], ["C", 0.6667, 0.1667, 0.3725], ["C", 0.8333, 0.5, 0.3725], ["C", 0.0, 0.8333, 0.3725], ["C", 0.0, 0.3333, 0.3725], ["H", 0.1667, 0.6667, 0.3487], ["H", 0.3333, 0.0, 0.3487], ["H", 0.1667, 0.1667, 0.3487], ["H", 0.3333, 0.5, 0.3487], ["H", 0.5, 0.8333, 0.3487], ["H", 0.5, 0.3333, 0.3487], ["H", 0.6667, 0.6667, 0.3487], ["H", 0.8333, 0.0, 0.3487], ["H", 0.6667, 0.1667, 0.3487], ["H", 0.8333, 0.5, 0.3487], ["H", 0.0, 0.8333, 0.3487], ["H", 0.0, 0.3333, 0.3487], ["Si", 1.0, 0.5012, 0.9985], ["Si", 0.1666, 0.8349, 0.9994], ["Si", 0.9938, 0.9948, 0.9997], ["Si", 0.1639, 0.3327, 0.9982], ["Si", 0.3367, 0.6677, 0.0], ["Si", 0.335, 0.1695, 0.0008], ["Si", 0.4984, 0.5066, 0.9999], ["Si", 0.6607, 0.8331, 0.0023], ["Si", 0.497, 0.0003, 0.9989], ["Si", 0.6594, 0.3335, 0.0007], ["Si", 0.8335, 0.6733, 0.0006], ["Si", 0.8286, 0.1674, 0.9982], ["C", 0.1675, 0.6667, 0.0129], ["C", 0.3323, 0.0016, 0.014], ["C", 0.163, 0.1642, 0.0124], ["C", 0.3306, 0.4995, 0.014], ["C", 0.4966, 0.8352, 0.0151], ["C", 0.498, 0.3391, 0.0147], ["C", 0.6662, 0.6683, 0.015], ["C", 0.8303, 0.0013, 0.0135], ["C", 0.6636, 0.1682, 0.0135], ["C", 0.8315, 0.5022, 0.0121], ["C", 0.9999, 0.8339, 0.0146], ["C", 0.997, 0.3333, 0.0131], ["Si", 0.1671, 0.6663, 0.0556], ["Si", 0.3332, 0.0001, 0.0559], ["Si", 0.1657, 0.166, 0.0555], ["Si", 0.3326, 0.4997, 0.056], ["Si", 0.499, 0.8338, 0.0566], ["Si", 0.4997, 0.3347, 0.0565], ["Si", 0.6666, 0.6666, 0.0567], ["Si", 0.833, 0.0008, 0.0559], ["Si", 0.6662, 0.1667, 0.0558], ["Si", 0.8332, 0.5004, 0.0556], ["Si", 0.0002, 0.8337, 0.0564], ["Si", 0.9995, 0.3335, 0.0554], ["C", 0.1667, 0.5, 0.0701], ["C", 0.3333, 0.8333, 0.0701], ["C", 0.1667, 1.0, 0.0701], ["C", 0.3333, 0.3333, 0.0701], ["C", 0.5, 0.6667, 0.0701], ["C", 0.5, 0.1667, 0.0701], ["C", 0.6667, 0.5, 0.0701], ["C", 0.8333, 0.8333, 0.0701], ["C", 0.6667, 1.0, 0.0701], ["C", 0.8333, 0.3333, 0.0701], ["C", 0.0, 0.6667, 0.0701], ["C", 0.0, 0.1667, 0.0701], ["Si", 0.1667, 0.5, 0.1123], ["Si", 0.3333, 0.8333, 0.1123], ["Si", 0.1667, 1.0, 0.1123], ["Si", 0.3333, 0.3333, 0.1123], ["Si", 0.5, 0.6667, 0.1123], ["Si", 0.5, 0.1667, 0.1123], ["Si", 0.6667, 0.5, 0.1123], ["Si", 0.8333, 0.8333, 0.1123], ["Si", 0.6667, 1.0, 0.1123], ["Si", 0.8333, 0.3333, 0.1123], ["Si", 0.0, 0.6667, 0.1123], ["Si", 0.0, 0.1667, 0.1123], ["C", 0.1667, 0.6667, 0.1264], ["C", 0.3333, 0.0, 0.1264], ["C", 0.1667, 0.1667, 0.1264], ["C", 0.3333, 0.5, 0.1264], ["C", 0.5, 0.8333, 0.1264], ["C", 0.5, 0.3333, 0.1264], ["C", 0.6667, 0.6667, 0.1264], ["C", 0.8333, 0.0, 0.1264], ["C", 0.6667, 0.1667, 0.1264], ["C", 0.8333, 0.5, 0.1264], ["C", 0.0, 0.8333, 0.1264], ["C", 0.0, 0.3333, 0.1264], ["Si", 0.1667, 0.6667, 0.1685], ["Si", 0.3333, 0.0, 0.1685], ["Si", 0.1667, 0.1667, 0.1685], ["Si", 0.3333, 0.5, 0.1685], ["Si", 0.5, 0.8333, 0.1685], ["Si", 0.5, 0.3333, 0.1685], ["Si", 0.6667, 0.6667, 0.1685], ["Si", 0.8333, 0.0, 0.1685], ["Si", 0.6667, 0.1667, 0.1685], ["Si", 0.8333, 0.5, 0.1685], ["Si", 0.0, 0.8333, 0.1685], ["Si", 0.0, 0.3333, 0.1685], ["C", 1.0, 0.5, 0.1824], ["C", 0.1667, 0.8333, 0.1824], ["C", 0.0, 0.0, 0.1824], ["C", 0.1667, 0.3333, 0.1824], ["C", 0.3333, 0.6667, 0.1824], ["C", 0.3333, 0.1667, 0.1824], ["C", 0.5, 0.5, 0.1824], ["C", 0.6667, 0.8333, 0.1824], ["C", 0.5, 1.0, 0.1824], ["C", 0.6667, 0.3333, 0.1824], ["C", 0.8333, 0.6667, 0.1824], ["C", 0.8333, 0.1667, 0.1824], ["Si", 1.0, 0.5, 0.2246], ["Si", 0.1667, 0.8333, 0.2246], ["Si", 0.0, 0.0, 0.2246], ["Si", 0.1667, 0.3333, 0.2246], ["Si", 0.3333, 0.6667, 0.2246], ["Si", 0.3333, 0.1667, 0.2246], ["Si", 0.5, 0.5, 0.2246], ["Si", 0.6667, 0.8333, 0.2246], ["Si", 0.5, 1.0, 0.2246], ["Si", 0.6667, 0.3333, 0.2246], ["Si", 0.8333, 0.6667, 0.2246], ["Si", 0.8333, 0.1667, 0.2246], ["C", 0.1667, 0.6667, 0.2387], ["C", 0.3333, 0.0, 0.2387], ["C", 0.1667, 0.1667, 0.2387], ["C", 0.3333, 0.5, 0.2387], ["C", 0.5, 0.8333, 0.2387], ["C", 0.5, 0.3333, 0.2387], ["C", 0.6667, 0.6667, 0.2387], ["C", 0.8333, 0.0, 0.2387], ["C", 0.6667, 0.1667, 0.2387], ["C", 0.8333, 0.5, 0.2387], ["C", 0.0, 0.8333, 0.2387], ["C", 0.0, 0.3333, 0.2387], ["H", 0.1667, 0.6667, 0.2626], ["H", 0.3333, 0.0, 0.2626], ["H", 0.1667, 0.1667, 0.2626], ["H", 0.3333, 0.5, 0.2626], ["H", 0.5, 0.8333, 0.2626], ["H", 0.5, 0.3333, 0.2626], ["H", 0.6667, 0.6667, 0.2626], ["H", 0.8333, 0.0, 0.2626], ["H", 0.6667, 0.1667, 0.2626], ["H", 0.8333, 0.5, 0.2626], ["H", 0.0, 0.8333, 0.2626], ["H", 0.0, 0.3333, 0.2626], ["O", 0.8173, 0.134, 0.6468], ["Tm", 0.3526, 0.2314, 0.8427], ["O", 0.8795, 0.2913, 0.7195], ["O", 0.9787, 0.4622, 0.6484], ["O", 0.387, 0.937, 0.9043], ["O", 0.8073, 0.3247, 0.9152], ["O", 0.1706, 0.2517, 0.7424], ["B", 0.3357, 0.9829, 0.8817], ["O", 0.7015, 0.0167, 0.6899], ["B", 0.6632, 0.9625, 0.7186], ["O", 0.5107, 0.5519, 0.7802], ["O", 0.8374, 0.6969, 0.963], ["B", 0.6799, 0.8367, 0.9182], ["O", 0.7903, 0.3892, 0.8331], ["O", 0.9973, 0.5042, 0.9618], ["O", 0.4909, 0.4956, 0.6483], ["O", 0.0358, 0.3324, 0.8833], ["B", 0.5115, 0.6774, 0.9537], ["O", 0.5671, 0.9834, 0.7336], ["Tm", 0.4915, 0.4735, 0.9023], ["Tm", 0.8401, 0.5265, 0.9289], ["O", 0.038, 0.7099, 0.9048], ["O", 0.1696, 0.34, 0.6475], ["B", 0.8671, 0.8323, 0.9496], ["O", 0.223, 0.2799, 0.8723], ["B", 0.1035, 0.2791, 0.8651], ["Tm", 0.8371, 0.5948, 0.7644], ["O", 0.0752, 0.6952, 0.691], ["Tm", 0.8555, 0.5401, 0.67], ["O", 0.1647, 0.8304, 0.9637], ["O", 0.3649, 0.3654, 0.7071], ["B", 0.0621, 0.6799, 0.7212], ["O", 0.7253, 0.5983, 0.8046], ["O", 0.3694, 0.6748, 0.9628], ["O", 0.5599, 0.2565, 0.8125], ["O", 0.005, 0.0065, 0.645], ["O", 0.9304, 0.8602, 0.782], ["O", 0.2544, 0.7995, 0.7829], ["O", 0.0036, 0.0861, 0.6938], ["O", 0.3646, 0.192, 0.9647], ["Tm", 0.0005, 0.3322, 0.9345], ["Tm", 0.116, 0.8671, 0.8177], ["B", 0.1592, 0.8455, 0.6772], ["O", 0.8202, 0.167, 0.9618], ["O", 0.484, 0.012, 0.6503], ["O", 0.681, 0.9544, 0.9088], ["Tm", 0.6491, 0.2311, 0.7382], ["O", 0.9604, 0.7372, 0.8547], ["B", 0.4553, 0.1338, 0.7973], ["O", 0.0303, 0.2357, 0.8363], ["O", 0.0153, 0.637, 0.7975], ["O", 0.0731, 0.7843, 0.7394], ["O", 0.6687, 0.3577, 0.6487], ["O", 0.5017, 0.5382, 0.9631], ["B", 0.7272, 0.9995, 0.6613], ["B", 0.8324, 0.8916, 0.7954], ["O", 0.1582, 0.3311, 0.9625], ["O", 0.0312, 0.548, 0.7338], ["Tm", 0.9919, 0.9442, 0.7335], ["B", 0.7094, 0.3293, 0.8081], ["O", 0.1575, 0.8308, 0.6466], ["B", 0.24, 0.3492, 0.7192], ["O", 0.3288, 0.0554, 0.8109], ["Tm", 0.3866, 0.5674, 0.6803], ["O", 0.5097, 0.4482, 0.8559], ["O", 0.633, 0.3318, 0.9636], ["O", 0.5069, 0.147, 0.6963], ["O", 0.1848, 0.4272, 0.7063], ["B", 0.4343, 0.0248, 0.6781], ["O", 0.6746, 0.8704, 0.6472], ["Tm", 0.7398, 0.5447, 0.8524], ["O", 0.7982, 0.4558, 0.7162], ["Tm", 0.6324, 0.1064, 0.9259], ["O", 0.6853, 0.7941, 0.7961], ["O", 0.363, 0.2968, 0.7752], ["O", 0.3066, 0.9143, 0.6912], ["Tm", 0.4726, 0.3113, 0.6742], ["O", 0.1983, 0.8831, 0.8672], ["O", 0.5995, 0.4156, 0.7536], ["B", 0.2557, 0.2028, 0.7563], ["O", 0.8066, 0.8298, 0.9229], ["O", 0.4068, 0.1164, 0.8707], ["O", 0.7779, 0.3459, 0.7811], ["O", 0.3374, 0.6724, 0.648], ["O", 0.1061, 0.0648, 0.8271], ["B", 0.6357, 0.6472, 0.7946], ["O", 0.1166, 0.553, 0.8566], ["B", 0.0597, 0.7709, 0.8776], ["Tm", 0.3298, 0.931, 0.7451], ["O", 0.7126, 0.5575, 0.898], ["O", 0.7453, 0.9045, 0.7308], ["O", 0.5403, 0.6969, 0.9214], ["O", 0.4863, 0.1089, 0.7695], ["O", 0.324, 0.1609, 0.6468], ["B", 0.9099, 0.4276, 0.723], ["O", 0.4959, 0.9982, 0.9629], ["O", 0.9613, 0.9601, 0.9635], ["O", 0.6344, 0.8059, 0.9665], ["O", 0.0866, 0.9266, 0.688], ["O", 0.7969, 0.719, 0.7281], ["B", 0.0071, 0.104, 0.8233], ["O", 0.169, 0.5407, 0.7888], ["O", 0.568, 0.6867, 0.7075], ["O", 0.1648, 0.5461, 0.9099], ["O", 0.879, 0.0274, 0.8077], ["O", 0.4944, 0.2949, 0.9207], ["B", 0.6931, 0.7564, 0.7218], ["Tm", 0.0048, 0.4291, 0.8198], ["B", 0.1119, 0.4916, 0.8828], ["O", 0.2202, 0.0642, 0.7505], ["B", 0.0371, 0.0095, 0.674], ["O", 0.8329, 0.6869, 0.6463], ["Tm", 0.2536, 0.7589, 0.9319], ["B", 0.4916, 0.2723, 0.9497], ["Tm", 0.0021, 0.2813, 0.6788], ["B", 0.1536, 0.657, 0.788], ["B", 0.4949, 0.4225, 0.7689]]}, "structure_after_r2scan": {"lattice_angstrom": [[9.228, 5.328, 0.0], [-9.228, 5.328, 0.0], [0.0, 0.0, 44.833]], "sites_fractional": [["Si", 0.0022, 0.4935, 0.6117], ["Si", 0.1671, 0.8314, 0.6106], ["Si", 0.005, 0.0008, 0.6094], ["Si", 0.1725, 0.3346, 0.6111], ["Si", 0.3359, 0.6678, 0.6125], ["Si", 0.3314, 0.1638, 0.6109], ["Si", 0.5004, 0.5007, 0.6115], ["Si", 0.6687, 0.8391, 0.6104], ["Si", 0.4977, 0.002, 0.6127], ["Si", 0.6707, 0.3389, 0.612], ["Si", 0.8356, 0.6741, 0.6109], ["Si", 0.8344, 0.163, 0.6089], ["C", 0.167, 0.6637, 0.598], ["C", 0.3337, 0.9989, 0.5972], ["C", 0.1691, 0.1677, 0.5965], ["C", 0.3361, 0.5021, 0.5971], ["C", 0.5009, 0.8374, 0.598], ["C", 0.5014, 0.3335, 0.5979], ["C", 0.6661, 0.6696, 0.5979], ["C", 0.8365, 0.9991, 0.5959], ["C", 0.6673, 0.1682, 0.5986], ["C", 0.8375, 0.5034, 0.5981], ["C", 0.0031, 0.8348, 0.5963], ["C", 0.0015, 0.3298, 0.597], ["Si", 0.1665, 0.6656, 0.5555], ["Si", 0.3336, 0.9996, 0.5551], ["Si", 0.1673, 0.167, 0.5548], ["Si", 0.3339, 0.5004, 0.5553], ["Si", 0.4996, 0.834, 0.5555], ["Si", 0.5001, 0.3333, 0.5554], ["Si", 0.666, 0.6672, 0.5553], ["Si", 0.8339, 0.9995, 0.5543], ["Si", 0.6661, 0.1669, 0.5555], ["Si", 0.8343, 0.5008, 0.5555], ["Si", 0.0006, 0.8334, 0.5547], ["Si", 0.0005, 0.3328, 0.5549], ["C", 0.1667, 0.5, 0.5412], ["C", 0.3333, 0.8333, 0.5412], ["C", 0.1667, 1.0, 0.5412], ["C", 0.3333, 0.3333, 0.5412], ["C", 0.5, 0.6667, 0.5412], ["C", 0.5, 0.1667, 0.5412], ["C", 0.6667, 0.5, 0.5412], ["C", 0.8333, 0.8333, 0.5412], ["C", 0.6667, 1.0, 0.5412], ["C", 0.8333, 0.3333, 0.5412], ["C", 0.0, 0.6667, 0.5412], ["C", 0.0, 0.1667, 0.5412], ["Si", 0.1667, 0.5, 0.4989], ["Si", 0.3333, 0.8333, 0.4989], ["Si", 0.1667, 1.0, 0.4989], ["Si", 0.3333, 0.3333, 0.4989], ["Si", 0.5, 0.6667, 0.4989], ["Si", 0.5, 0.1667, 0.4989], ["Si", 0.6667, 0.5, 0.4989], ["Si", 0.8333, 0.8333, 0.4989], ["Si", 0.6667, 1.0, 0.4989], ["Si", 0.8333, 0.3333, 0.4989], ["Si", 0.0, 0.6667, 0.4989], ["Si", 0.0, 0.1667, 0.4989], ["C", 0.1667, 0.6667, 0.4849], ["C", 0.3333, 0.0, 0.4849], ["C", 0.1667, 0.1667, 0.4849], ["C", 0.3333, 0.5, 0.4849], ["C", 0.5, 0.8333, 0.4849], ["C", 0.5, 0.3333, 0.4849], ["C", 0.6667, 0.6667, 0.4849], ["C", 0.8333, 0.0, 0.4849], ["C", 0.6667, 0.1667, 0.4849], ["C", 0.8333, 0.5, 0.4849], ["C", 0.0, 0.8333, 0.4849], ["C", 0.0, 0.3333, 0.4849], ["Si", 0.1667, 0.6667, 0.4428], ["Si", 0.3333, 0.0, 0.4428], ["Si", 0.1667, 0.1667, 0.4428], ["Si", 0.3333, 0.5, 0.4428], ["Si", 0.5, 0.8333, 0.4428], ["Si", 0.5, 0.3333, 0.4428], ["Si", 0.6667, 0.6667, 0.4428], ["Si", 0.8333, 0.0, 0.4428], ["Si", 0.6667, 0.1667, 0.4428], ["Si", 0.8333, 0.5, 0.4428], ["Si", 0.0, 0.8333, 0.4428], ["Si", 0.0, 0.3333, 0.4428], ["C", 1.0, 0.5, 0.4288], ["C", 0.1667, 0.8333, 0.4288], ["C", 0.0, 0.0, 0.4288], ["C", 0.1667, 0.3333, 0.4288], ["C", 0.3333, 0.6667, 0.4288], ["C", 0.3333, 0.1667, 0.4288], ["C", 0.5, 0.5, 0.4288], ["C", 0.6667, 0.8333, 0.4288], ["C", 0.5, 1.0, 0.4288], ["C", 0.6667, 0.3333, 0.4288], ["C", 0.8333, 0.6667, 0.4288], ["C", 0.8333, 0.1667, 0.4288], ["Si", 1.0, 0.5, 0.3866], ["Si", 0.1667, 0.8333, 0.3866], ["Si", 0.0, 0.0, 0.3866], ["Si", 0.1667, 0.3333, 0.3866], ["Si", 0.3333, 0.6667, 0.3866], ["Si", 0.3333, 0.1667, 0.3866], ["Si", 0.5, 0.5, 0.3866], ["Si", 0.6667, 0.8333, 0.3866], ["Si", 0.5, 1.0, 0.3866], ["Si", 0.6667, 0.3333, 0.3866], ["Si", 0.8333, 0.6667, 0.3866], ["Si", 0.8333, 0.1667, 0.3866], ["C", 0.1667, 0.6667, 0.3725], ["C", 0.3333, 0.0, 0.3725], ["C", 0.1667, 0.1667, 0.3725], ["C", 0.3333, 0.5, 0.3725], ["C", 0.5, 0.8333, 0.3725], ["C", 0.5, 0.3333, 0.3725], ["C", 0.6667, 0.6667, 0.3725], ["C", 0.8333, 0.0, 0.3725], ["C", 0.6667, 0.1667, 0.3725], ["C", 0.8333, 0.5, 0.3725], ["C", 0.0, 0.8333, 0.3725], ["C", 0.0, 0.3333, 0.3725], ["H", 0.1667, 0.6667, 0.3487], ["H", 0.3333, 0.0, 0.3487], ["H", 0.1667, 0.1667, 0.3487], ["H", 0.3333, 0.5, 0.3487], ["H", 0.5, 0.8333, 0.3487], ["H", 0.5, 0.3333, 0.3487], ["H", 0.6667, 0.6667, 0.3487], ["H", 0.8333, 0.0, 0.3487], ["H", 0.6667, 0.1667, 0.3487], ["H", 0.8333, 0.5, 0.3487], ["H", 0.0, 0.8333, 0.3487], ["H", 0.0, 0.3333, 0.3487], ["Si", 0.9985, 0.4974, 0.0001], ["Si", 0.165, 0.8305, 0.9995], ["Si", 0.9941, 0.9935, 0.0001], ["Si", 0.1652, 0.3314, 0.9993], ["Si", 0.3366, 0.6651, 0.0003], ["Si", 0.3332, 0.1672, 0.0007], ["Si", 0.4987, 0.5045, 0.0], ["Si", 0.6614, 0.8315, 0.0025], ["Si", 0.4955, 0.9964, 0.9988], ["Si", 0.6579, 0.3281, 0.0006], ["Si", 0.8335, 0.6707, 0.0003], ["Si", 0.8286, 0.1657, 0.999], ["C", 0.1674, 0.6644, 0.0134], ["C", 0.3311, 0.999, 0.0136], ["C", 0.1629, 0.1622, 0.0129], ["C", 0.3316, 0.4982, 0.0143], ["C", 0.4969, 0.8333, 0.0151], ["C", 0.4975, 0.3366, 0.0144], ["C", 0.6669, 0.6665, 0.0149], ["C", 0.8305, 0.9997, 0.0137], ["C", 0.6624, 0.1643, 0.0137], ["C", 0.8292, 0.499, 0.0123], ["C", 0.9998, 0.8316, 0.0145], ["C", 0.9971, 0.3307, 0.0139], ["Si", 0.1675, 0.6661, 0.0558], ["Si", 0.3329, 0.9995, 0.0557], ["Si", 0.1657, 0.1654, 0.0556], ["Si", 0.3328, 0.4996, 0.0561], ["Si", 0.499, 0.8336, 0.0565], ["Si", 0.4996, 0.3345, 0.0563], ["Si", 0.6668, 0.6661, 0.0565], ["Si", 0.8329, 0.0004, 0.056], ["Si", 0.6657, 0.1658, 0.0558], ["Si", 0.8323, 0.4998, 0.0556], ["Si", 0.0002, 0.8331, 0.0563], ["Si", 0.9995, 0.3327, 0.0558], ["C", 0.1667, 0.5, 0.0701], ["C", 0.3333, 0.8333, 0.0701], ["C", 0.1667, 1.0, 0.0701], ["C", 0.3333, 0.3333, 0.0701], ["C", 0.5, 0.6667, 0.0701], ["C", 0.5, 0.1667, 0.0701], ["C", 0.6667, 0.5, 0.0701], ["C", 0.8333, 0.8333, 0.0701], ["C", 0.6667, 1.0, 0.0701], ["C", 0.8333, 0.3333, 0.0701], ["C", 0.0, 0.6667, 0.0701], ["C", 0.0, 0.1667, 0.0701], ["Si", 0.1667, 0.5, 0.1123], ["Si", 0.3333, 0.8333, 0.1123], ["Si", 0.1667, 1.0, 0.1123], ["Si", 0.3333, 0.3333, 0.1123], ["Si", 0.5, 0.6667, 0.1123], ["Si", 0.5, 0.1667, 0.1123], ["Si", 0.6667, 0.5, 0.1123], ["Si", 0.8333, 0.8333, 0.1123], ["Si", 0.6667, 1.0, 0.1123], ["Si", 0.8333, 0.3333, 0.1123], ["Si", 0.0, 0.6667, 0.1123], ["Si", 0.0, 0.1667, 0.1123], ["C", 0.1667, 0.6667, 0.1264], ["C", 0.3333, 0.0, 0.1264], ["C", 0.1667, 0.1667, 0.1264], ["C", 0.3333, 0.5, 0.1264], ["C", 0.5, 0.8333, 0.1264], ["C", 0.5, 0.3333, 0.1264], ["C", 0.6667, 0.6667, 0.1264], ["C", 0.8333, 0.0, 0.1264], ["C", 0.6667, 0.1667, 0.1264], ["C", 0.8333, 0.5, 0.1264], ["C", 0.0, 0.8333, 0.1264], ["C", 0.0, 0.3333, 0.1264], ["Si", 0.1667, 0.6667, 0.1685], ["Si", 0.3333, 0.0, 0.1685], ["Si", 0.1667, 0.1667, 0.1685], ["Si", 0.3333, 0.5, 0.1685], ["Si", 0.5, 0.8333, 0.1685], ["Si", 0.5, 0.3333, 0.1685], ["Si", 0.6667, 0.6667, 0.1685], ["Si", 0.8333, 0.0, 0.1685], ["Si", 0.6667, 0.1667, 0.1685], ["Si", 0.8333, 0.5, 0.1685], ["Si", 0.0, 0.8333, 0.1685], ["Si", 0.0, 0.3333, 0.1685], ["C", 1.0, 0.5, 0.1824], ["C", 0.1667, 0.8333, 0.1824], ["C", 0.0, 0.0, 0.1824], ["C", 0.1667, 0.3333, 0.1824], ["C", 0.3333, 0.6667, 0.1824], ["C", 0.3333, 0.1667, 0.1824], ["C", 0.5, 0.5, 0.1824], ["C", 0.6667, 0.8333, 0.1824], ["C", 0.5, 1.0, 0.1824], ["C", 0.6667, 0.3333, 0.1824], ["C", 0.8333, 0.6667, 0.1824], ["C", 0.8333, 0.1667, 0.1824], ["Si", 1.0, 0.5, 0.2246], ["Si", 0.1667, 0.8333, 0.2246], ["Si", 0.0, 0.0, 0.2246], ["Si", 0.1667, 0.3333, 0.2246], ["Si", 0.3333, 0.6667, 0.2246], ["Si", 0.3333, 0.1667, 0.2246], ["Si", 0.5, 0.5, 0.2246], ["Si", 0.6667, 0.8333, 0.2246], ["Si", 0.5, 1.0, 0.2246], ["Si", 0.6667, 0.3333, 0.2246], ["Si", 0.8333, 0.6667, 0.2246], ["Si", 0.8333, 0.1667, 0.2246], ["C", 0.1667, 0.6667, 0.2387], ["C", 0.3333, 0.0, 0.2387], ["C", 0.1667, 0.1667, 0.2387], ["C", 0.3333, 0.5, 0.2387], ["C", 0.5, 0.8333, 0.2387], ["C", 0.5, 0.3333, 0.2387], ["C", 0.6667, 0.6667, 0.2387], ["C", 0.8333, 0.0, 0.2387], ["C", 0.6667, 0.1667, 0.2387], ["C", 0.8333, 0.5, 0.2387], ["C", 0.0, 0.8333, 0.2387], ["C", 0.0, 0.3333, 0.2387], ["H", 0.1667, 0.6667, 0.2626], ["H", 0.3333, 0.0, 0.2626], ["H", 0.1667, 0.1667, 0.2626], ["H", 0.3333, 0.5, 0.2626], ["H", 0.5, 0.8333, 0.2626], ["H", 0.5, 0.3333, 0.2626], ["H", 0.6667, 0.6667, 0.2626], ["H", 0.8333, 0.0, 0.2626], ["H", 0.6667, 0.1667, 0.2626], ["H", 0.8333, 0.5, 0.2626], ["H", 0.0, 0.8333, 0.2626], ["H", 0.0, 0.3333, 0.2626], ["O", 0.8284, 0.138, 0.6464], ["Tm", 0.4001, 0.262, 0.8391], ["O", 0.9122, 0.2968, 0.7215], ["O", 0.9887, 0.4629, 0.6483], ["O", 0.4169, 0.9731, 0.9035], ["O", 0.8307, 0.3446, 0.9146], ["O", 0.1971, 0.2606, 0.7433], ["B", 0.3773, 0.0171, 0.8788], ["O", 0.7343, 0.0251, 0.6902], ["B", 0.6913, 0.9647, 0.7184], ["O", 0.5566, 0.5671, 0.7793], ["O", 0.8432, 0.6972, 0.9622], ["B", 0.6819, 0.8435, 0.9198], ["O", 0.8283, 0.4015, 0.8317], ["O", 0.9929, 0.4936, 0.9641], ["O", 0.4983, 0.4942, 0.6484], ["O", 0.0944, 0.3532, 0.8889], ["B", 0.5135, 0.6749, 0.9539], ["O", 0.5915, 0.9818, 0.7327], ["Tm", 0.5299, 0.4871, 0.9014], ["Tm", 0.913, 0.5713, 0.927], ["O", 0.0881, 0.7688, 0.9034], ["O", 0.1788, 0.3381, 0.6471], ["B", 0.8691, 0.8336, 0.9498], ["O", 0.2826, 0.3192, 0.8709], ["B", 0.1553, 0.307, 0.8673], ["Tm", 0.874, 0.5979, 0.7639], ["O", 0.0927, 0.6971, 0.6911], ["Tm", 0.8695, 0.5438, 0.6698], ["O", 0.1607, 0.8172, 0.9636], ["O", 0.3884, 0.3738, 0.7079], ["B", 0.0899, 0.6878, 0.7213], ["O", 0.7706, 0.6123, 0.8037], ["O", 0.3722, 0.6737, 0.963], ["O", 0.5993, 0.2722, 0.8104], ["O", 0.0079, 0.0037, 0.6458], ["O", 0.9755, 0.8913, 0.7829], ["O", 0.2916, 0.8169, 0.7824], ["O", 0.0345, 0.0965, 0.6943], ["O", 0.3586, 0.1886, 0.9644], ["Tm", 0.006, 0.3309, 0.9365], ["Tm", 0.1543, 0.891, 0.8152], ["B", 0.1738, 0.8456, 0.6768], ["O", 0.8206, 0.1691, 0.9626], ["O", 0.4987, 0.0154, 0.6502], ["O", 0.6806, 0.9622, 0.9121], ["Tm", 0.6809, 0.2388, 0.7364], ["O", 0.0021, 0.7693, 0.8529], ["B", 0.4941, 0.1487, 0.7956], ["O", 0.0675, 0.2547, 0.8403], ["O", 0.0548, 0.6509, 0.7973], ["O", 0.1056, 0.7947, 0.7394], ["O", 0.6774, 0.3584, 0.649], ["O", 0.5042, 0.5371, 0.9631], ["B", 0.7417, 0.0037, 0.6608], ["B", 0.8733, 0.9113, 0.7978], ["O", 0.1642, 0.3312, 0.9638], ["O", 0.0619, 0.5574, 0.7346], ["Tm", 0.0232, 0.9544, 0.7337], ["B", 0.7484, 0.343, 0.8066], ["O", 0.1671, 0.8281, 0.6464], ["B", 0.2608, 0.3548, 0.7194], ["O", 0.3667, 0.0758, 0.8088], ["Tm", 0.4098, 0.5772, 0.6807], ["O", 0.5619, 0.4746, 0.854], ["O", 0.6242, 0.309, 0.9638], ["O", 0.5218, 0.146, 0.6966], ["O", 0.2047, 0.4302, 0.7058], ["B", 0.4495, 0.0256, 0.6778], ["O", 0.6791, 0.8726, 0.6473], ["Tm", 0.788, 0.5631, 0.853], ["O", 0.8317, 0.4608, 0.7158], ["Tm", 0.6449, 0.1321, 0.9272], ["O", 0.7279, 0.8076, 0.7975], ["O", 0.3983, 0.3136, 0.7741], ["O", 0.3226, 0.9142, 0.6907], ["Tm", 0.4798, 0.3077, 0.6734], ["O", 0.2438, 0.9176, 0.8633], ["O", 0.6341, 0.4222, 0.7523], ["B", 0.2898, 0.2164, 0.7557], ["O", 0.8086, 0.8345, 0.9231], ["O", 0.4561, 0.1493, 0.8674], ["O", 0.8176, 0.3585, 0.7797], ["O", 0.3468, 0.6714, 0.6483], ["O", 0.1532, 0.0951, 0.8272], ["B", 0.6811, 0.6618, 0.7942], ["O", 0.1325, 0.5539, 0.859], ["B", 0.1059, 0.8135, 0.8752], ["Tm", 0.3625, 0.9426, 0.7437], ["O", 0.7525, 0.5665, 0.8985], ["O", 0.7756, 0.9103, 0.7309], ["O", 0.544, 0.6989, 0.9214], ["O", 0.5256, 0.1171, 0.7686], ["O", 0.3264, 0.1558, 0.6472], ["B", 0.9434, 0.4343, 0.7235], ["O", 0.4883, 0.9877, 0.9623], ["O", 0.9624, 0.9604, 0.9638], ["O", 0.6373, 0.8039, 0.9666], ["O", 0.1035, 0.9279, 0.6877], ["O", 0.8276, 0.7253, 0.7296], ["B", 0.0469, 0.1252, 0.8264], ["O", 0.2157, 0.5615, 0.7905], ["O", 0.599, 0.6916, 0.7078], ["O", 0.142, 0.5634, 0.9136], ["O", 0.9137, 0.0405, 0.8128], ["O", 0.4959, 0.2951, 0.9209], ["B", 0.724, 0.7617, 0.7224], ["Tm", 0.0429, 0.4426, 0.8196], ["B", 0.1261, 0.5021, 0.8865], ["O", 0.2573, 0.079, 0.7494], ["B", 0.055, 0.0129, 0.6739], ["O", 0.8382, 0.6874, 0.6467], ["Tm", 0.2938, 0.7971, 0.9331], ["B", 0.4874, 0.2668, 0.9498], ["Tm", 0.0162, 0.2814, 0.6782], ["B", 0.1948, 0.6745, 0.7885], ["B", 0.5332, 0.4358, 0.7675]]}, "definitions": "The barrier for holes is the channel's valence edge less the insulator's, and that for electrons is the insulator's conduction edge less the channel's. By our own rule, the glass's valence edge passes over one filled level for every 20 anions, which in oxides usually puts it 0.2 to 0.7 eV under the highest, and with nitrogen can put it further. Its conduction edge passes over up to as many empty levels that are spread over fewer than ten atoms.", "run_times": ["r²SCAN and HSE06 on the channel's crystal in our DFT code (8 atoms): 8 s on 16 vCPUs (Intel Xeon).", "melt, quench and vibrations of the glass with PET-MAD, 6 runs (120 atoms): 2,386 to 2,698 s each on 4 vCPUs (AMD EPYC).", "r²SCAN relaxation of the glass in our DFT code, 6 runs (120 atoms): 343 to 476 s each on 16 vCPUs (AMD EPYC, Intel Xeon).", "levels of the glass in our DFT code, once with HSE06 and twice with dielectric-dependent PBE0, 6 runs (120 atoms): 217 to 1,059 s each on 16 vCPUs (AMD EPYC, Intel Xeon).", "melt and quench of the insulator on the channel with PET-MAD, 10 runs (285 atoms): 696 to 2,071 s each on 16 vCPUs (AMD EPYC, Intel Xeon).", "r²SCAN relaxation of the stack in our DFT code, 10 runs (381 atoms): 210 to 502 s each on 16 vCPUs (AMD EPYC, Intel Xeon)."]}